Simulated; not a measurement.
{"subject": "Diffusion of Te along the Σ5 (310)[001] symmetric tilt boundary of Mo (bcc)", "series": ["Solutes and the host's own atoms diffusing along the Σ5 (310)[001] symmetric tilt boundary of Mo (bcc), in which the moving element changes", "Diffusion of Te along grain boundaries of Mo (bcc), in which the boundary changes", "Diffusion of Te along the Σ5 (310)[001] symmetric tilt boundary of metals, in which the host changes"], "method": "Plane-wave PAW r²SCAN, at a cutoff of 450 eV, with no spin–orbit coupling, zero-point energy, tunnelling or entropy. The periodic cell has 130 sites and one defect, 9.3 Å from its images. Its size is fixed, as are the atoms at its second boundary, 13.2 Å away. The perfect crystal's cell has 128 sites, and meshes that are about as dense. A learned potential proposed the defect's forms and the hops between them, some of several atoms at once, within about 4.5 Å of the boundary. An optimiser of ours then relaxed on r²SCAN's forces the forms that might be lowest, and the forms and saddles of the lowest routes, aiming at 0.03 eV/Å, on 5 k-points and with a Gaussian smearing of 0.25 eV. Those runs had no spin. Hops in which atoms pass from site to site in a ring round the cell were left out. Each relaxed hop was traced from end to end, in steps that move no atom by more than about 1 Å, so a short one may have no points but its ends and its top. No frequencies were calculated. Each energy is a single point on 26 k-points, with a search for lower electronic states, extrapolated from a smearing of 0.15 eV. There the program solves a few k-points and interpolates to the rest, and the search's trials take a coarser mesh. The other methods are such single points on r²SCAN's deciding structures, on 26 k-points, scaled to their own volume of Mo: PBEsol (300 eV, lengths × 0.9932) and RPBE (300 eV, lengths × 1.008). Lengths, charges and moments are r²SCAN's. A route is a chain of hops that carries Te on without end, at least partly along the named direction, and its migration barrier is its highest point over that defect's lowest form. A guest and its vacancy or extra atom travel together, within about half the cell's width, so routes on which they part are left out. Each activation energy counts from the lowest state in its own cell, so where the boundary binds the mover it can have a higher one than the crystal and still carry more. An activation energy adds the cost of forming that defect from the lowest state of Te in the same cell, with the host's atoms taken from or given to the perfect crystal.", "known_errors": "In random cases without a gap, a second search, twice as hard and on another potential, changed the easiest direction's value by 0.03 eV on average (2% of the mean value), and by over 0.1 eV in 4 of 32, and the other direction's by 0.02 eV on average (1% of the mean value), and by over 0.1 eV in 3 of 32. In tests, mostly of metals' grain boundaries, a new search in a cell of about twice the area changed the easiest direction's value by 0.15 eV on average (8% of the mean value), and by over 0.1 eV in 7 of 12, and the other direction's by 0.13 eV on average (6% of the mean value), and by over 0.1 eV in 3 of 11. One ordered boundary or interface at 0 K isn't a real one, which is more disordered and has many routes.", "lab_check": "This sort missed its lab check, of activation energies in metals. Differences between guests in one metal were off by 0.41 eV, or 148% of their measured size. Differences between metals' self-diffusion were off by 0.50 eV, or 54% of their measured size. Most guests' measurements are of the triple product, which includes segregation, and were compared with the route's top over the guest in the perfect crystal. The median of three of our higher-energy boundaries stood for a polycrystal. Each was taken in its easiest direction, though a real polycrystal needs the harder ones too.", "clean_boundary": {"method": "r²SCAN", "crystal": "bcc", "sigma": 5, "disorientation_deg": 36.87, "energy_J_m2": 1.835, "excess_volume_A": 0.24, "work_of_separation_J_m2": 4.91, "roomiest_hole_radius_A": 2.19, "roomiest_hole_radius_in_the_bulk_A": 1.76, "repeat_in_coincidence_cells": 1, "found_by": "A search of 1,734 trials on interatomic potentials, ranked by the learned PET-MAD, varied the grains' slide, the boundary's number of atoms and its repeat, at the crystal's composition. r²SCAN relaxed the lowest candidates, and this is the lowest of those that ended soundly, or the simplest that ties with it."}, "doubts": ["Some of these results are doubtful; see the notes after them."], "in_the_perfect_crystal": [{"defect": "Te on a site", "searched": {"PET-MAD": {"starts": 5, "forms": 1}, "r²SCAN": {"forms": 1}}, "forms": [{"form": "A", "Te": {"neighbours_A": {"Mo": [2.79, 2.79, 2.79, 2.79, 2.79, 2.79, 2.79, 2.79, 3.17, 3.17, 3.17, 3.17, 3.17, 3.17]}, "next_atom_beyond_those_A": 4.47, "Voronoi_volume_A3": 16.5, "from_the_nearest_Mo_site_A": 0.0, "Bader_charge_e": -0.68}, "over_the_lowest_form_eV": {"r²SCAN": 0.0}}], "lowest_form_over_the_lowest_state_of_Te_here_eV": {"r²SCAN": 0.0, "PBEsol": 0.0, "RPBE": 0.0}}, {"defect": "Te in place of Mo, with one Mo vacancy", "searched": {"PET-MAD": {"starts": 25, "forms": 6, "paths": 15}, "r²SCAN": {"forms": 2, "paths": 2, "further_tops_looked_at": 1}}, "forms": [{"form": "A", "Te": {"neighbours_A": {"Mo": [2.73, 2.73, 2.73, 2.88, 2.88, 2.89, 3.0, 3.0, 3.01, 3.01, 3.33, 3.33, 3.34]}, "next_atom_beyond_those_A": 4.21, "Voronoi_volume_A3": 18.7, "from_the_nearest_Mo_site_A": 0.29, "Bader_charge_e": -0.63}, "emptiest_Mo_site_before_it_was_emptied": {"neighbours_A": {"Mo": [2.73, 2.73, 2.73, 2.73, 2.73, 2.73, 2.73, 2.73, 3.15, 3.15, 3.15, 3.15, 3.15, 3.15]}, "next_atom_beyond_those_A": 4.46, "Voronoi_volume_A3": 15.6}, "nearest_atom_to_that_site_now_A": 2.43, "Te_to_that_A": 2.43, "over_the_lowest_form_eV": {"r²SCAN": 0.0}}, {"form": "B", "Te": {"neighbours_A": {"Mo": [2.76, 2.76, 2.76, 2.76, 2.82, 2.82, 2.82, 2.82, 3.16, 3.16, 3.16, 3.17, 3.26]}, "next_atom_beyond_those_A": 4.39, "Voronoi_volume_A3": 17.0, "from_the_nearest_Mo_site_A": 0.08, "Bader_charge_e": -0.71}, "emptiest_Mo_site_before_it_was_emptied": {"neighbours_A": {"Mo": [2.73, 2.73, 2.73, 2.73, 2.73, 2.73, 2.73, 2.73, 3.15, 3.15, 3.15, 3.15, 3.15, 3.15]}, "next_atom_beyond_those_A": 4.46, "Voronoi_volume_A3": 15.6}, "nearest_atom_to_that_site_now_A": 2.7, "Te_to_that_A": 3.07, "over_the_lowest_form_eV": {"r²SCAN": 0.56}}], "lowest_form_over_the_lowest_state_of_Te_here_eV": {"r²SCAN": 2.15, "PBEsol": 2.14, "RPBE": 1.92}, "main_hops": [{"hop": 1, "between_forms": ["A", "A"], "atoms_that_move_A": [["Te", 2.14]], "Te_at_the_top": {"neighbours_A": {"Mo": [2.71, 2.71, 2.71, 2.71, 2.71, 2.71]}, "next_atom_beyond_those_A": 3.43, "Voronoi_volume_A3": 20.2, "Bader_charge_e": -0.52}, "top_over_its_two_ends_eV": {"r²SCAN": [0.62, 0.62]}, "top_over_the_lowest_form_eV": {"r²SCAN": 0.62}}, {"hop": 2, "between_forms": ["A", "B"], "atoms_that_move_A": [["Mo", 2.78]], "Mo_at_the_top": {"neighbours_A": {"Mo": [2.61, 2.63, 2.63, 2.78, 2.78], "Te": [2.7]}, "next_atom_beyond_those_A": 3.2, "Voronoi_volume_A3": 19.5, "Bader_charge_e": 0.15}, "top_over_its_two_ends_eV": {"r²SCAN": [1.94, 1.38]}, "top_over_the_lowest_form_eV": {"r²SCAN": 1.94}}], "lowest_route_in_any_direction": {"hops_in_a_repeat": 5, "repeat_A": 2.74, "highest_hop": 2, "migration_barrier_eV": {"r²SCAN": 1.94, "PBEsol": 1.8, "RPBE": 1.73}}}, {"defect": "Te as an interstitial, or on a site beside an interstitial Mo atom", "not_calculated": "The learned potential put this defect's forms, and any routes that it found, over 1 eV above another's."}], "at_the_boundary": [{"defect": "Te on a site", "searched": {"PET-MAD": {"starts": 21, "forms": 5}, "r²SCAN": {"forms": 1}}, "forms": [{"form": "A", "Te": {"height_A": 0.0, "neighbours_A": {"Mo": [2.67, 2.67, 2.76, 2.76, 3.01, 3.01, 3.09, 3.09, 3.2, 3.2, 3.25, 3.26, 3.41, 3.41]}, "next_atom_beyond_those_A": 4.06, "Voronoi_volume_A3": 18.4, "from_the_nearest_Mo_site_A": 0.18, "Bader_charge_e": -0.62}, "over_the_lowest_form_eV": {"r²SCAN": 0.0}}], "lowest_form_over_the_lowest_state_of_Te_here_eV": {"r²SCAN": 0.0, "PBEsol": 0.0, "RPBE": 0.0}}, {"defect": "Te in place of Mo, with one Mo vacancy", "searched": {"PET-MAD": {"starts": 167, "forms": 149, "paths": 715}, "r²SCAN": {"forms": 21, "paths": 15, "further_tops_looked_at": 17}}, "forms": [{"form": "A", "Te": {"height_A": 1.19, "neighbours_A": {"Mo": [2.73, 2.77, 2.81, 2.81, 2.83, 2.98, 3.0, 3.06, 3.1]}, "next_atom_beyond_those_A": 3.48, "Voronoi_volume_A3": 20.3, "from_the_nearest_Mo_site_A": 1.17, "Bader_charge_e": -0.59}, "emptiest_Mo_site_before_it_was_emptied": {"height_A": 2.11, "neighbours_A": {"Mo": [2.63, 2.64, 2.7, 2.72, 2.73, 2.74, 2.77, 2.99, 3.12, 3.15, 3.15, 3.15, 3.17]}, "next_atom_beyond_those_A": 3.95, "Voronoi_volume_A3": 16.0}, "nearest_atom_to_that_site_now_A": 1.6, "Te_to_that_A": 1.6, "over_the_lowest_form_eV": {"r²SCAN": 0.0}}, {"form": "B", "Te": {"height_A": 1.22, "neighbours_A": {"Mo": [2.58, 2.69, 2.73, 2.76, 2.77, 2.78]}, "next_atom_beyond_those_A": 3.07, "Voronoi_volume_A3": 18.3, "from_the_nearest_Mo_site_A": 0.24, "Bader_charge_e": -0.68}, "emptiest_Mo_site_before_it_was_emptied": {"height_A": 1.19, "neighbours_A": {"Mo": [2.53, 2.63, 2.63, 2.64, 2.73, 2.77, 3.09, 3.09, 3.12, 3.15, 3.15, 3.2, 3.32]}, "next_atom_beyond_those_A": 3.95, "Voronoi_volume_A3": 16.4}, "nearest_atom_to_that_site_now_A": 2.27, "Te_to_that_A": 2.92, "over_the_lowest_form_eV": {"r²SCAN": 0.51}}, {"form": "C", "Te": {"height_A": 1.31, "neighbours_A": {"Mo": [2.62, 2.66, 2.72, 2.83, 2.89, 2.92, 2.94, 2.94]}, "next_atom_beyond_those_A": 3.28, "Voronoi_volume_A3": 19.2, "from_the_nearest_Mo_site_A": 0.42, "Bader_charge_e": -0.65}, "emptiest_Mo_site_before_it_was_emptied": {"height_A": 2.11, "neighbours_A": {"Mo": [2.63, 2.64, 2.7, 2.72, 2.73, 2.74, 2.77, 2.99, 3.12, 3.15, 3.15, 3.15, 3.17]}, "next_atom_beyond_those_A": 3.95, "Voronoi_volume_A3": 16.0}, "nearest_atom_to_that_site_now_A": 2.35, "Te_to_that_A": 2.35, "over_the_lowest_form_eV": {"r²SCAN": 0.51}}, {"form": "D", "Te": {"height_A": 1.21, "neighbours_A": {"Mo": [2.59, 2.69, 2.7, 2.77, 2.8, 2.83, 3.09, 3.12, 3.14, 3.21, 3.24, 3.38]}, "next_atom_beyond_those_A": 3.96, "Voronoi_volume_A3": 17.9, "from_the_nearest_Mo_site_A": 0.04, "Bader_charge_e": -0.69}, "emptiest_Mo_site_before_it_was_emptied": {"height_A": 1.19, "neighbours_A": {"Mo": [2.53, 2.63, 2.63, 2.64, 2.73, 2.77, 3.09, 3.09, 3.12, 3.15, 3.15, 3.2, 3.32]}, "next_atom_beyond_those_A": 3.95, "Voronoi_volume_A3": 16.4}, "nearest_atom_to_that_site_now_A": 2.33, "Te_to_that_A": 3.19, "over_the_lowest_form_eV": {"r²SCAN": 0.63}}, {"form": "E", "Te": {"height_A": 0.0, "neighbours_A": {"Mo": [2.66, 2.67, 2.76, 2.76, 2.95, 2.99, 3.09, 3.14, 3.2, 3.22, 3.22, 3.26, 3.38, 3.38]}, "next_atom_beyond_those_A": 4.09, "Voronoi_volume_A3": 18.3, "from_the_nearest_Mo_site_A": 0.14, "Bader_charge_e": -0.61}, "emptiest_Mo_site_before_it_was_emptied": {"height_A": 1.19, "neighbours_A": {"Mo": [2.53, 2.63, 2.63, 2.64, 2.73, 2.77, 3.09, 3.09, 3.12, 3.15, 3.15, 3.2, 3.32]}, "next_atom_beyond_those_A": 3.95, "Voronoi_volume_A3": 16.4}, "nearest_atom_to_that_site_now_A": 2.28, "Te_to_that_A": 4.71, "over_the_lowest_form_eV": {"r²SCAN": 0.72}}, {"form": "F", "Te": {"height_A": 0.17, "neighbours_A": {"Mo": [2.66, 2.7, 2.72, 2.73, 2.77, 2.95, 3.01, 3.2, 3.22]}, "next_atom_beyond_those_A": 3.44, "Voronoi_volume_A3": 19.7, "from_the_nearest_Mo_site_A": 0.47, "Bader_charge_e": -0.62}, "emptiest_Mo_site_before_it_was_emptied": {"height_A": 0.0, "neighbours_A": {"Mo": [2.63, 2.63, 2.63, 2.63, 2.99, 2.99, 3.09, 3.09, 3.15, 3.15, 3.2, 3.2, 3.29, 3.29]}, "next_atom_beyond_those_A": 4.19, "Voronoi_volume_A3": 17.3}, "nearest_atom_to_that_site_now_A": 2.44, "Te_to_that_A": 2.75, "over_the_lowest_form_eV": {"r²SCAN": 0.85}}, {"form": "G", "Te": {"height_A": 1.18, "neighbours_A": {"Mo": [2.6, 2.7, 2.73, 2.76, 2.77, 2.78, 3.1, 3.1, 3.2, 3.24, 3.24, 3.36]}, "next_atom_beyond_those_A": 3.9, "Voronoi_volume_A3": 18.4, "from_the_nearest_Mo_site_A": 0.1, "Bader_charge_e": -0.65}, "emptiest_Mo_site_before_it_was_emptied": {"height_A": 0.0, "neighbours_A": {"Mo": [2.63, 2.63, 2.63, 2.63, 2.99, 2.99, 3.09, 3.09, 3.15, 3.15, 3.2, 3.2, 3.29, 3.29]}, "next_atom_beyond_those_A": 4.19, "Voronoi_volume_A3": 17.3}, "nearest_atom_to_that_site_now_A": 2.4, "Te_to_that_A": 3.11, "over_the_lowest_form_eV": {"r²SCAN": 1.15}}], "lowest_form_over_the_lowest_state_of_Te_here_eV": {"r²SCAN": 1.32, "PBEsol": 1.32, "RPBE": 1.19}, "main_hops": [{"hop": 1, "between_forms": ["B", "D"], "atoms_that_move_A": [["Te", 2.95]], "Te_at_the_top": {"height_A": 0.92, "neighbours_A": {"Mo": [2.5, 2.57, 2.6, 2.74]}, "next_atom_beyond_those_A": 3.11, "Voronoi_volume_A3": 20.7, "Bader_charge_e": -0.52}, "top_over_its_two_ends_eV": {"r²SCAN": [1.07, 0.95]}, "top_over_the_lowest_form_eV": {"r²SCAN": 1.58}}, {"hop": 2, "between_forms": ["F", "F"], "atoms_that_move_A": [["Te", 2.35]], "Te_at_the_top": {"height_A": 0.0, "neighbours_A": {"Mo": [2.53, 2.53, 2.75, 2.75, 3.05, 3.05]}, "next_atom_beyond_those_A": 3.43, "Voronoi_volume_A3": 21.2, "Bader_charge_e": -0.5}, "top_over_its_two_ends_eV": {"r²SCAN": [0.74, 0.74]}, "top_over_the_lowest_form_eV": {"r²SCAN": 1.59}}, {"hop": 3, "between_forms": ["one that isn't listed", "one that isn't listed"], "atoms_that_move_A": [["Mo", 2.64]], "Mo_at_the_top": {"height_A": 0.58, "neighbours_A": {"Mo": [2.46, 2.57, 2.8, 2.81, 3.08], "Te": [2.83]}, "next_atom_beyond_those_A": 3.15, "Voronoi_volume_A3": 20.6, "Bader_charge_e": 0.14}, "top_over_the_lowest_form_eV": {"r²SCAN": 1.84}}, {"hop": 4, "between_forms": ["E", "F"], "atoms_that_move_A": [["Mo", 2.3]], "Mo_at_the_top": {"height_A": 0.57, "neighbours_A": {"Mo": [2.45, 2.63, 2.68, 2.75, 2.92, 2.96]}, "next_atom_beyond_those_A": 3.26, "Voronoi_volume_A3": 20.6, "Bader_charge_e": 0.12}, "top_over_its_two_ends_eV": {"r²SCAN": [1.15, 1.02]}, "top_over_the_lowest_form_eV": {"r²SCAN": 1.88}}, {"hop": 5, "between_forms": ["one that isn't listed", "one that isn't listed"], "atoms_that_move_A": [["Mo", 2.76]], "Mo_at_the_top": {"height_A": 1.35, "neighbours_A": {"Mo": [2.6, 2.63, 2.63, 2.63, 2.7, 2.84, 3.17, 3.25], "Te": [3.17]}, "next_atom_beyond_those_A": 3.75, "Voronoi_volume_A3": 19.1, "Bader_charge_e": 0.07}, "top_over_the_lowest_form_eV": {"r²SCAN": 1.89}}, {"hop": 6, "between_forms": ["G", "C"], "atoms_that_move_A": [["Mo", 2.61]], "Mo_at_the_top": {"height_A": 0.93, "neighbours_A": {"Mo": [2.51, 2.67, 2.89, 2.97, 3.11, 3.18, 3.2], "Te": [2.85]}, "next_atom_beyond_those_A": 3.31, "Voronoi_volume_A3": 21.1, "Bader_charge_e": 0.2}, "top_over_its_two_ends_eV": {"r²SCAN": [0.77, 1.4]}, "top_over_the_lowest_form_eV": {"r²SCAN": 1.92}}, {"hop": 7, "between_forms": ["F", "one that isn't listed"], "atoms_that_move_A": [["Mo", 2.6]], "Mo_at_the_top": {"height_A": 1.27, "neighbours_A": {"Mo": [2.6, 2.68, 2.77, 2.91, 2.98, 3.12], "Te": [2.98]}, "next_atom_beyond_those_A": 3.33, "Voronoi_volume_A3": 21.3, "Bader_charge_e": 0.19}, "top_over_the_lowest_form_eV": {"r²SCAN": 1.92}}], "lowest_route_along_[001]": {"hops_in_a_repeat": 15, "repeat_A": {"[001]": 3.15, "[1-30]": 0.0}, "highest_hop": 5, "migration_barrier_eV": {"r²SCAN": 1.89, "PBEsol": 1.88, "RPBE": 1.75}}, "lowest_route_along_[1-30]": {"hops_in_a_repeat": 14, "repeat_A": {"[001]": 4.73, "[1-30]": 4.98}, "highest_hop": 7, "migration_barrier_eV": {"r²SCAN": 1.92, "PBEsol": 1.89, "RPBE": 1.79}}}, {"defect": "Te as an interstitial, or on a site beside an interstitial Mo atom", "searched": {"PET-MAD": {"starts": 154, "forms": 53, "paths": 1332}, "r²SCAN": {"forms": 14, "paths": 18, "further_tops_looked_at": 48}}, "forms": [{"form": "A", "Te": {"height_A": 0.37, "neighbours_A": {"Mo": [2.57, 2.63, 2.64, 2.73, 2.73, 2.77, 2.8, 2.89, 3.04, 3.18]}, "next_atom_beyond_those_A": 3.75, "Voronoi_volume_A3": 16.5, "from_the_nearest_Mo_site_A": 0.85, "Bader_charge_e": -0.7}, "Mo_atom_farthest_off_a_site": {"height_A": 0.04, "neighbours_A": {"Mo": [2.44, 2.44, 2.51, 2.62, 2.67], "Te": [2.57]}, "next_atom_beyond_those_A": 3.13, "Voronoi_volume_A3": 15.6, "from_the_nearest_Mo_site_A": 1.82}, "Te_to_that_A": 2.57, "host_atoms_well_off_their_sites": 2, "over_the_lowest_form_eV": {"r²SCAN": 0.0}}, {"form": "B", "Te": {"height_A": 1.11, "neighbours_A": {"Mo": [2.7, 2.72, 2.73, 2.78, 2.89, 2.97, 2.98, 3.07, 3.12, 3.21, 3.28]}, "next_atom_beyond_those_A": 3.51, "Voronoi_volume_A3": 18.5, "from_the_nearest_Mo_site_A": 0.33, "Bader_charge_e": -0.62}, "Mo_atom_farthest_off_a_site": {"height_A": 0.03, "neighbours_A": {"Mo": [2.43, 2.47, 2.49, 2.5]}, "next_atom_beyond_those_A": 2.76, "Voronoi_volume_A3": 15.7, "from_the_nearest_Mo_site_A": 1.7}, "Te_to_that_A": 3.76, "host_atoms_well_off_their_sites": 3, "over_the_lowest_form_eV": {"r²SCAN": 0.05}}, {"form": "C", "Te": {"height_A": 0.54, "neighbours_A": {"Mo": [2.56, 2.58, 2.6, 2.67, 2.72, 2.81, 2.9, 2.9, 3.01, 3.05]}, "next_atom_beyond_those_A": 3.7, "Voronoi_volume_A3": 16.1, "from_the_nearest_Mo_site_A": 1.37, "Bader_charge_e": -0.74}, "host_atoms_well_off_their_sites": 1, "over_the_lowest_form_eV": {"r²SCAN": 0.26}}, {"form": "D", "Te": {"height_A": 0.09, "neighbours_A": {"Mo": [2.7, 2.73, 2.81, 2.82, 2.9, 2.99, 3.04, 3.05, 3.12, 3.26, 3.35, 3.36]}, "next_atom_beyond_those_A": 3.39, "Voronoi_volume_A3": 19.1, "from_the_nearest_Mo_site_A": 0.31, "Bader_charge_e": -0.55}, "Mo_atom_farthest_off_a_site": {"height_A": 0.49, "neighbours_A": {"Mo": [2.44, 2.48, 2.59, 2.61, 2.67, 2.71, 2.84, 2.99], "Te": [3.05]}, "next_atom_beyond_those_A": 3.16, "Voronoi_volume_A3": 15.2, "from_the_nearest_Mo_site_A": 1.32}, "Te_to_that_A": 3.05, "host_atoms_well_off_their_sites": 2, "over_the_lowest_form_eV": {"r²SCAN": 0.55}}, {"form": "E", "Te": {"height_A": 0.02, "neighbours_A": {"Mo": [2.69, 2.72, 2.94, 2.95, 2.95, 3.01, 3.04, 3.09, 3.11, 3.17, 3.22, 3.32, 3.44, 3.44, 3.48]}, "next_atom_beyond_those_A": 3.95, "Voronoi_volume_A3": 19.2, "from_the_nearest_Mo_site_A": 0.22, "Bader_charge_e": -0.54}, "Mo_atom_farthest_off_a_site": {"height_A": 0.2, "neighbours_A": {"Mo": [2.34, 2.39, 2.51, 2.56, 2.63, 2.72, 2.78, 2.79], "Te": [2.95]}, "next_atom_beyond_those_A": 3.35, "Voronoi_volume_A3": 14.0, "from_the_nearest_Mo_site_A": 1.69}, "Te_to_that_A": 2.95, "host_atoms_well_off_their_sites": 1, "over_the_lowest_form_eV": {"r²SCAN": 0.57}}], "lowest_form_over_the_lowest_state_of_Te_here_eV": {"r²SCAN": 2.07, "PBEsol": 2.0, "RPBE": 1.91}, "main_hops": [{"hop": 1, "between_forms": ["A", "A"], "atoms_that_move_A": [["Te", 1.79], ["Mo", 1.47], ["Mo", 1.47]], "Te_at_the_top": {"height_A": 0.01, "neighbours_A": {"Mo": [2.57, 2.57, 2.58, 2.58, 2.74, 2.74, 3.03, 3.05]}, "next_atom_beyond_those_A": 3.5, "Voronoi_volume_A3": 16.9, "Bader_charge_e": -0.56}, "top_over_its_two_ends_eV": {"r²SCAN": [0.53, 0.53]}, "top_over_the_lowest_form_eV": {"r²SCAN": 0.53}}, {"hop": 2, "between_forms": ["E", "E"], "atoms_that_move_A": [["Mo", 0.41]], "Mo_at_the_top": {"height_A": 0.0, "neighbours_A": {"Mo": [2.36, 2.36, 2.59, 2.6, 2.62, 2.63, 2.76, 2.76], "Te": [2.92]}, "next_atom_beyond_those_A": 3.61, "Voronoi_volume_A3": 14.0, "Bader_charge_e": -0.3}, "top_over_its_two_ends_eV": {"r²SCAN": [0.04, 0.04]}, "top_over_the_lowest_form_eV": {"r²SCAN": 0.6}}, {"hop": 3, "between_forms": ["E", "D"], "atoms_that_move_A": [["Mo", 0.83]], "Mo_at_the_top": {"height_A": 1.39, "neighbours_A": {"Mo": [2.36, 2.37]}, "next_atom_beyond_those_A": 2.67, "Voronoi_volume_A3": 15.3, "Bader_charge_e": -0.14}, "top_over_its_two_ends_eV": {"r²SCAN": [0.1, 0.11]}, "top_over_the_lowest_form_eV": {"r²SCAN": 0.67}}, {"hop": 4, "between_forms": ["A", "C"], "atoms_that_move_A": [["Te", 2.63], ["Mo", 1.69], ["Mo", 1.36]], "Te_at_the_top": {"height_A": 0.04, "neighbours_A": {"Mo": [2.53, 2.54, 2.54, 2.57, 2.66, 2.66, 2.7, 2.71]}, "next_atom_beyond_those_A": 3.26, "Voronoi_volume_A3": 14.9, "Bader_charge_e": -0.79}, "top_over_its_two_ends_eV": {"r²SCAN": [0.82, 0.56]}, "top_over_the_lowest_form_eV": {"r²SCAN": 0.82}}, {"hop": 5, "between_forms": ["A", "C"], "atoms_that_move_A": [["Te", 2.61], ["Mo", 1.51], ["Mo", 1.45]], "Te_at_the_top": {"height_A": 0.92, "neighbours_A": {"Mo": [2.56, 2.57, 2.59, 2.64, 2.66, 2.72]}, "next_atom_beyond_those_A": 3.07, "Voronoi_volume_A3": 17.1, "Bader_charge_e": -0.61}, "top_over_its_two_ends_eV": {"r²SCAN": [0.88, 0.61]}, "top_over_the_lowest_form_eV": {"r²SCAN": 0.88}}], "lowest_route_along_[001]": {"hops_in_a_repeat": 8, "repeat_A": {"[001]": 3.15, "[1-30]": 0.0}, "highest_hop": 3, "migration_barrier_eV": {"r²SCAN": 0.67, "PBEsol": 0.59, "RPBE": 0.57}}, "lowest_route_along_[1-30]": {"hops_in_a_repeat": 2, "repeat_A": {"[001]": 1.58, "[1-30]": 4.98}, "highest_hop": 5, "migration_barrier_eV": {"r²SCAN": 0.88, "PBEsol": 0.8, "RPBE": 0.73}}}], "result": {"in the perfect crystal": {"carried_in_r²SCAN_by": "Te in place of Mo, with one Mo vacancy", "activation_energy_eV": {"r²SCAN": 4.08, "PBEsol": 3.94, "RPBE": 3.65}}, "along [001]": {"carried_in_r²SCAN_by": "Te as an interstitial, or on a site beside an interstitial Mo atom", "activation_energy_eV": {"r²SCAN": 2.74, "PBEsol": 2.59, "RPBE": 2.48}}, "along [1-30]": {"carried_in_r²SCAN_by": "Te as an interstitial, or on a site beside an interstitial Mo atom", "activation_energy_eV": {"r²SCAN": 2.95, "PBEsol": 2.8, "RPBE": 2.64}}, "segregation_energy_eV_negative_if_bound": {"r²SCAN": -1.11, "PBEsol": -1.07, "RPBE": -1.09}, "easiest_top_over_the_lowest_state_in_the_perfect_crystal_eV": {"r²SCAN": 1.63, "PBEsol": 1.52, "RPBE": 1.39}, "easiest_direction_less_the_perfect_crystal_eV": {"r²SCAN": -1.34, "PBEsol": -1.35, "RPBE": -1.16}, "agreement": "The methods agree on the sign. In r²SCAN, PBEsol and RPBE the activation energy is lower along the boundary. They span 0.19 eV, or 14% of the largest.", "with_the_segregation_energy_counted": {"about": "That difference plus the segregation energy is the change in the activation energy of the flux of Te, while it's dilute and in equilibrium with the perfect crystal. A strongly bound one soon fills its sites, and then gains less.", "easiest_direction_less_the_perfect_crystal_eV": {"r²SCAN": -2.45, "PBEsol": -2.42, "RPBE": -2.25}, "agreement": "The methods agree on the sign. In r²SCAN, PBEsol and RPBE that flux has a lower activation energy along the boundary. They span 0.20 eV, or 8% of the largest."}, "log10_rates": {"about": "The common logarithm of (kT/h) exp(−E/kT), per second, with that activation energy as E. The prefactor is assumed, and entropies and correlation are left out, so it may be off by a few powers of ten.", "at_100_C": {"easiest direction": {"r²SCAN": -24.1, "PBEsol": -22.1, "RPBE": -20.6, "spread": 3.5}, "perfect crystal": {"r²SCAN": -42.2, "PBEsol": -40.3, "RPBE": -36.4, "spread": 5.8}}, "at_400_C": {"easiest direction": {"r²SCAN": -7.4, "PBEsol": -6.2, "RPBE": -5.4, "spread": 2.0}, "perfect crystal": {"r²SCAN": -17.4, "PBEsol": -16.4, "RPBE": -14.2, "spread": 3.2}}}}, "structures": {"of": "Te as an interstitial, or on a site beside an interstitial Mo atom, at the boundary, relaxed in r²SCAN", "cell_A": [[7.8769, 4.9818, 0.0], [-7.8769, 4.9818, 0.0], [0.0, 0.0, 26.3914]], "boundary_at_z_A": 13.2, "symbols": "Mo Mo Mo Mo Mo Mo Mo Mo Mo Mo Mo Mo Mo Mo Mo Mo Mo Mo Mo Mo Mo Mo Mo Mo Mo Mo Mo Mo Mo Mo Mo Mo Mo Mo Mo Mo Mo Mo Mo Mo Mo Mo Mo Mo Mo Mo Mo Mo Mo Mo Mo Mo Mo Mo Mo Mo Mo Mo Mo Mo Mo Mo Mo Mo Mo Mo Mo Mo Mo Mo Mo Mo Mo Mo Mo Mo Mo Mo Mo Mo Mo Mo Mo Mo Mo Mo Mo Mo Mo Mo Mo Mo Mo Mo Mo Mo Mo Mo Mo Mo Mo Mo Mo Mo Mo Mo Mo Mo Mo Mo Mo Mo Mo Mo Mo Mo Mo Mo Mo Mo Mo Mo Mo Mo Mo Mo Mo Mo Mo Mo Te", "lowest_form_A": [[-3.15, 9.43, 0.0], [-3.57, 6.48, 1.19], [-2.73, 6.48, 25.2], [0.0, 9.43, 0.0], [-0.42, 6.48, 1.19], [0.42, 6.48, 25.2], [1.58, 4.44, 0.0], [1.15, 1.5, 1.19], [2.0, 1.5, 25.2], [3.15, 9.43, 0.0], [2.73, 6.48, 1.19], [3.57, 6.48, 25.2], [6.3, 9.43, 0.0], [5.88, 6.48, 1.19], [6.72, 6.48, 25.2], [-1.91, 8.47, 2.09], [-1.95, 5.46, 3.08], [-3.53, 7.47, 4.08], [-1.97, 9.45, 5.05], [-1.98, 6.46, 6.05], [-3.58, 8.45, 7.04], [-3.58, 5.46, 8.04], [-2.02, 7.45, 9.02], [-0.48, 9.43, 10.03], [-3.55, 6.43, 11.01], [-2.1, 8.44, 12.0], [-1.57, 5.61, 13.2], [-0.99, 8.54, 14.38], [-2.69, 6.53, 15.39], [-2.66, 9.49, 16.37], [-1.12, 7.5, 17.37], [-2.71, 5.51, 18.36], [-2.72, 8.49, 19.34], [-1.17, 6.49, 20.34], [-1.18, 9.47, 21.34], [-2.77, 7.49, 22.31], [-4.36, 5.47, 23.31], [-1.24, 8.48, 24.31], [1.24, 8.47, 2.09], [1.2, 5.46, 3.08], [-0.38, 7.47, 4.08], [1.18, 9.45, 5.06], [1.16, 6.46, 6.04], [-0.43, 8.46, 7.04], [-0.44, 5.47, 8.04], [1.1, 7.47, 8.99], [2.71, 9.46, 10.02], [-0.45, 6.48, 11.01], [1.11, 8.51, 11.99], [1.25, 5.65, 13.11], [2.17, 8.43, 14.42], [0.41, 6.52, 15.36], [0.5, 9.46, 16.38], [2.03, 7.48, 17.37], [0.44, 5.51, 18.35], [0.43, 8.49, 19.35], [1.98, 6.49, 20.34], [1.97, 9.47, 21.34], [0.38, 7.49, 22.31], [-1.2, 5.48, 23.3], [1.91, 8.48, 24.3], [2.81, 3.49, 2.09], [2.78, 0.48, 3.08], [1.19, 2.49, 4.08], [2.75, 4.47, 5.05], [2.74, 1.48, 6.05], [1.15, 3.47, 7.04], [1.14, 0.48, 8.03], [2.7, 2.46, 9.01], [4.22, 4.41, 9.97], [1.11, 1.4, 10.99], [2.49, 3.28, 12.0], [3.37, 0.62, 13.26], [3.64, 3.42, 14.52], [2.09, 1.55, 15.5], [2.04, 4.54, 16.35], [3.61, 2.52, 17.41], [2.02, 0.51, 18.39], [2.0, 3.52, 19.35], [3.56, 1.5, 20.36], [3.54, 4.49, 21.33], [1.96, 2.51, 22.31], [0.37, 0.49, 23.31], [3.49, 3.5, 24.3], [4.39, 8.47, 2.09], [4.35, 5.46, 3.08], [2.77, 7.47, 4.08], [4.33, 9.45, 5.06], [4.32, 6.46, 6.04], [2.72, 8.47, 7.04], [2.7, 5.45, 8.0], [4.26, 7.46, 8.96], [5.86, 9.46, 10.03], [2.62, 6.5, 10.84], [4.28, 8.47, 12.0], [6.3, 6.42, 13.24], [5.24, 8.56, 14.45], [3.66, 6.48, 15.37], [3.62, 9.5, 16.38], [5.16, 7.5, 17.4], [3.59, 5.51, 18.35], [3.57, 8.49, 19.35], [5.13, 6.49, 20.35], [5.12, 9.48, 21.34], [3.53, 7.49, 22.31], [1.95, 5.47, 23.31], [5.06, 8.48, 24.3], [7.54, 8.47, 2.09], [7.5, 5.46, 3.08], [5.92, 7.47, 4.08], [7.48, 9.46, 5.06], [7.47, 6.46, 6.04], [5.88, 8.46, 7.04], [5.86, 5.45, 7.99], [7.42, 7.46, 9.0], [8.98, 9.44, 10.01], [5.75, 6.44, 10.79], [7.4, 8.46, 12.0], [8.62, 5.71, 13.46], [8.34, 8.51, 14.43], [6.83, 6.5, 15.61], [6.75, 9.52, 16.39], [8.34, 7.51, 17.42], [6.74, 5.49, 18.4], [6.72, 8.5, 19.36], [8.28, 6.49, 20.36], [8.27, 9.48, 21.33], [6.68, 7.49, 22.31], [5.1, 5.48, 23.31], [8.21, 8.48, 24.3], [3.96, 5.42, 12.83]], "top_of_the_easiest_route_A": [[-3.15, 9.43, 0.0], [-3.57, 6.48, 1.19], [-2.73, 6.48, 25.2], [0.0, 9.43, 0.0], [-0.42, 6.48, 1.19], [0.42, 6.48, 25.2], [1.58, 4.44, 0.0], [1.15, 1.5, 1.19], [2.0, 1.5, 25.2], [3.15, 9.43, 0.0], [2.73, 6.48, 1.19], [3.57, 6.48, 25.2], [6.3, 9.43, 0.0], [5.88, 6.48, 1.19], [6.72, 6.48, 25.2], [-1.88, 8.48, 2.09], [-1.91, 5.46, 3.08], [-3.47, 7.47, 4.08], [-1.89, 9.46, 5.06], [-1.89, 6.46, 6.03], [-3.47, 8.46, 7.04], [-3.48, 5.47, 8.0], [-1.89, 7.47, 8.99], [-0.36, 9.45, 10.03], [-3.46, 6.47, 10.92], [-2.0, 8.39, 12.0], [-1.32, 5.7, 13.42], [-1.25, 8.55, 14.45], [-2.82, 6.52, 15.42], [-2.86, 9.52, 16.38], [-1.28, 7.5, 17.38], [-2.84, 5.51, 18.38], [-2.84, 8.5, 19.35], [-1.27, 6.5, 20.35], [-1.26, 9.48, 21.33], [-2.84, 7.49, 22.31], [-4.4, 5.48, 23.31], [-1.27, 8.48, 24.3], [1.27, 8.48, 2.09], [1.25, 5.46, 3.08], [-0.32, 7.47, 4.08], [1.26, 9.46, 5.06], [1.27, 6.47, 6.04], [-0.31, 8.46, 7.04], [-0.28, 5.48, 7.98], [1.25, 7.45, 9.03], [2.82, 9.38, 10.06], [-0.33, 6.38, 11.01], [0.88, 8.39, 12.03], [1.62, 5.53, 13.25], [1.77, 8.6, 14.61], [0.3, 6.51, 15.39], [0.27, 9.52, 16.42], [1.87, 7.49, 17.4], [0.31, 5.51, 18.36], [0.31, 8.5, 19.37], [1.88, 6.49, 20.36], [1.89, 9.48, 21.34], [0.32, 7.49, 22.32], [-1.25, 5.48, 23.31], [1.88, 8.48, 24.31], [2.84, 3.49, 2.08], [2.82, 0.48, 3.08], [1.26, 2.49, 4.08], [2.84, 4.47, 5.05], [2.83, 1.48, 6.04], [1.27, 3.47, 7.03], [1.26, 0.46, 8.04], [2.85, 2.46, 9.01], [4.43, 4.46, 10.02], [1.27, 1.41, 10.97], [2.76, 3.53, 11.96], [3.3, -2.23, 12.87], [3.52, 3.53, 14.45], [1.87, 1.52, 15.46], [1.88, 4.53, 16.37], [3.46, 2.51, 17.39], [1.88, 0.53, 18.39], [1.89, 3.52, 19.35], [3.46, 1.51, 20.35], [3.46, 4.5, 21.34], [1.89, 2.51, 22.31], [0.33, 0.49, 23.31], [3.46, 3.5, 24.31], [4.42, 8.47, 2.09], [4.39, 5.46, 3.09], [2.83, 7.47, 4.08], [4.41, 9.45, 5.05], [4.42, 6.46, 6.06], [2.84, 8.46, 7.06], [2.85, 5.46, 8.01], [4.43, 7.46, 9.04], [6.1, 9.48, 9.77], [2.79, 6.33, 10.92], [5.02, 8.95, 11.81], [4.78, 5.47, 13.25], [5.11, 8.53, 14.55], [3.44, 6.47, 15.44], [3.48, 9.5, 16.43], [5.04, 7.49, 17.4], [3.45, 5.5, 18.38], [3.46, 8.49, 19.35], [5.03, 6.5, 20.36], [5.04, 9.48, 21.34], [3.47, 7.49, 22.31], [1.9, 5.48, 23.31], [5.03, 8.48, 24.31], [7.57, 8.47, 2.08], [7.55, 5.46, 3.08], [5.98, 7.47, 4.07], [7.57, 9.45, 5.05], [7.56, 6.46, 6.04], [5.98, 8.44, 7.0], [5.99, 5.47, 8.04], [7.6, 7.42, 9.0], [9.16, 9.42, 9.99], [6.0, 6.47, 11.06], [7.64, 8.43, 11.97], [7.8, 5.6, 13.21], [8.26, 8.49, 14.44], [6.57, 6.54, 15.36], [6.63, 9.5, 16.4], [8.18, 7.51, 17.4], [6.6, 5.51, 18.36], [6.61, 8.5, 19.36], [8.19, 6.5, 20.35], [8.19, 9.48, 21.33], [6.62, 7.49, 22.32], [5.06, 5.48, 23.31], [8.18, 8.48, 24.3], [-4.86, 5.73, 13.13]]}, "notes_on_the_results": {"doubts": ["For Te as an interstitial, or on a site beside an interstitial Mo atom, at the boundary: at its highest point along [1-30] the two sides have sheared by 0.4 Å, which one defect couldn't do to a wide boundary, so that barrier may depend on the cell's width."]}, "run_times": ["search for forms and paths on the learned potential PET-MAD, 32 runs (127 to 131 atoms): 1 to 4,151 s each on 8 vCPUs (AMD EPYC 9755).", "search for forms and paths on the learned potential PET-MAD, 2 runs (129 to 131 atoms): 1,995 to 6,883 s each on 16 vCPUs (AMD EPYC 9755).", "force constants on the learned potential PET-MAD, from which DFT's optimiser starts, 27 runs (129 to 131 atoms): 40 to 239 s each on 8 vCPUs (AMD EPYC 9755).", "r²SCAN relaxations of forms, paths and saddles in the DFT code, 34 runs (129 to 131 atoms): 11 to 351 s each on one H100.", "r²SCAN single point, with a search for lower electronic states, in the DFT code, 30 runs (127 to 131 atoms): 32 to 64 s each on one H100.", "PBEsol stresses of the perfect crystal, for its lattice, in the DFT code (1 atoms): 5 s on 16 vCPUs (AMD EPYC).", "PBEsol single point, with a search for lower electronic states, in the DFT code, 14 runs (127 to 131 atoms): 20 to 23 s each on one H100.", "RPBE stresses of the perfect crystal, for its lattice, in the DFT code (1 atoms): 4 s on 16 vCPUs (AMD EPYC).", "RPBE single point, with a search for lower electronic states, in the DFT code, 14 runs (127 to 131 atoms): 16 to 29 s each on one H100.", "r²SCAN single point, with a search for lower electronic states, in the DFT code, 2 runs (128 to 130 atoms): 265 to 606 s each on 16 vCPUs (AMD EPYC).", "PBEsol single point, with a search for lower electronic states, in the DFT code, 2 runs (128 to 130 atoms): 143 to 260 s each on 16 vCPUs (AMD EPYC).", "RPBE single point, with a search for lower electronic states, in the DFT code, 2 runs (128 to 130 atoms): 108 to 254 s each on 16 vCPUs (AMD EPYC).", "r²SCAN relaxations of forms, paths and saddles in the DFT code, 5 runs (127 to 128 atoms): 439 to 1,162 s each on 8 vCPUs (AMD EPYC 9755)."]}